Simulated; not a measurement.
{"formula": "SrDy2S4", "space_group": "Pnma", "property": "large polarons", "method": {"name": "r²SCAN, by Fröhlich's model and Feynman's solution of it, from the band masses, the Born charges and the vibrations at Γ", "program": "our DFT code", "known_error": "In our tests on six simple semiconductors and halides, the electrons' coupling lay within 20% of the value that follows from measurements in five (listed by Devreese, arXiv:cond-mat/0004497) and was half of it in CuCl (whose measured phonon we took from memory), and holes, edges of d or f bands and compounds of Pb, Bi or Po weren't tested; none of those tests used our PAW files with 4f in the core."}, "notes": ["With 4f held in the core, the band edges are those of the other electrons, and the real crystal may have a 4f level between them.", "Masses are in electron masses, at the polar phonons' energy from each band edge, and α is the Fröhlich coupling. The model leaves out short-range forces, which can trap a carrier whatever its α.", "The remaining notes are on the crystal's structure and ground state.", "Dy is calculated as trivalent, with its 4f electrons held in the core, so their moment and levels are left out. Its PAW file is pslibrary's, regenerated with an added f projector that was set by agreement with VASP.", "The gap in r²SCAN is usually too narrow, but the 4f levels that are left out, above all Pr's and Tb's, can really lie inside a wide gap, and make the real one narrower still."], "values": {"electron_frohlich_coupling": 1.81, "electron_polaron_binding_meV": 63, "electron_polaron_mass_m_e": 0.76, "hole_frohlich_coupling": 2.53, "hole_polaron_binding_meV": 92, "hole_polaron_mass_m_e": 1.8, "mean_longitudinal_polar_phonon_meV": 34}, "structure": {"cell": {"a": 12.018, "b": 3.986, "c": 14.331}, "sites": [["Sr", "4c", 0.2421, 0.25, 0.1619], ["Dy", "4c", 0.0674, 0.25, 0.3897], ["Dy", "4c", 0.0813, 0.25, 0.8992], ["S", "4c", 0.0859, 0.25, 0.5783], ["S", "4c", 0.2929, 0.25, 0.8259], ["S", "4c", 0.3704, 0.25, 0.5272], ["S", "4c", 0.4767, 0.25, 0.284]], "relaxed_in": "r²SCAN", "starting_structure": "a calculated one from the Materials Project"}, "ground_state": {"method": "r²SCAN", "program": "our DFT code", "energy_above_hull_meV_per_atom": 0, "magnetic_order_without_4f_moments": "none"}, "notes_on_the_results": {"notes": ["ε∞ is 5.53 and ε₀ is 16.0, and 1/ε∞ − 1/ε₀, as a mean over directions, is 0.118. The longitudinal polar modes that screen most lie between 28 and 43 meV.", "Electrons, at Γ: the conductivity mass is 0.53, and α uses ⟨√m⟩² = 0.56. Summed over the polar modes, α is 1.81, and with a mean phonon of 34 meV the length √(ħ/2mω) is 14.1 Å. The polaron is bound by 63.0 meV, and its mass is 0.76. By direction and band, the masses run from about 0.30 to 1.0 or more, so one mass stands for them only roughly.", "Holes, at Γ: the conductivity mass is 0.89, and α uses ⟨√m⟩² = 1.2. Summed over the polar modes, α is 2.53, and with a mean phonon of 35 meV the length √(ħ/2mω) is 9.6 Å. The polaron is bound by 92.1 meV, and its mass is 1.8. With the band's anisotropy, the coupling adds to the polaron's mass, to first order, as α = 3.41 would in a round band. By direction and band, the masses run from about 0.41 to 3.8 or more, so one mass stands for them only roughly.", "Each band within 0.12 eV of an edge is calculated out to 0.4 Å⁻¹ from it, and interpolated smoothly between the calculated directions. The conductivity mass is from the carriers' mean squared speed in those bands, by Boltzmann's weights. Their kT is set to two fifths of the phonons' energy, so that a parabolic band's current would be carried at that energy.", "For the coupling and the range of masses, a band is taken as a parabola in each direction, which understates α and the polaron's mass where it flattens further out. Where it doesn't reach the phonons' energy, the parabola is fitted where it comes nearest to that, and is rough. In the coupling, a split-off band counts by its Boltzmann factor at 300 K, or is left out if it's over 0.04 eV away and flat in some direction. A polaron's mass is the conductivity mass times the factor that Feynman's whole solution gives for the ellipsoid that best fits its band."]}, "run_times": {"this_property": ["Our DFT code, r²SCAN DFPT Γ-point phonons, permittivity and Born charges with their ground state (28 atoms, 24 k-points, 160-point k-mesh for the field's response in a reduced basis): 38 min on 16 vCPUs (Intel Xeon).", "Our DFT code, r²SCAN single point with band energies (28 atoms, 12 k-points, bands at 56 k-points): 36 s on 16 vCPUs (Intel Xeon).", "Together these used 10 vCPU-hours."]}}